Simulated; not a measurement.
{"formula": "TiVIn2", "space_group": "P4/mmm", "property": "electric field gradients and quadrupole couplings", "method": {"name": "r²SCAN", "program": "dft", "known_error": "In our tests on 74 crystals, none a known magnet or with a U, 83 quadrupole couplings lay typically 10% from the measured ones, but small ones can be far off, and in four salts with nearly degenerate d orbitals Fe's Mössbauer splittings were mostly 1.6 to 3 times too large."}, "notes": ["The gradients are for atoms at rest. Vzz is the tensor's principal value of largest size. A coupling is the size of eQVzz/h, for the isotope's tabulated quadrupole moment Q (Stone, IAEA, INDC(NDS)-0833, 2021).", "Spin–orbit coupling is left out, which can move the gradients at and beside In. In our tests it moved some heavy elements' by next to nothing, and Bi's in Bi₂Se₃ by over half.", "The gradients are those of the magnetic state, whose order, uneven filling of the orbitals or slight distortion can give a site a gradient or an asymmetry that the structure's symmetry forbids. Where it makes a site's atoms differ, the largest is given. An NQR line leaves out the hyperfine field of that order, which would split it.", "The remaining notes are on the crystal's structure and ground state.", "r²SCAN can give a metal moments that are too large, or that the real one lacks, and can choose the wrong order."], "caution": "Some of these results are doubtful; see the notes after them.", "structure": {"cell": {"a": 2.981, "c": 8.472}, "sites": [["Ti", "1a", 0, 0, 0], ["V", "1b", 0, 0, 0.5], ["In", "2h", 0.5, 0.5, 0.254]], "relaxed_in": "r²SCAN", "starting_structure": "a guess, made by putting other elements into a known structure and scaling its cell"}, "values": {"sites": {"Ti": {"Vzz_1e21_V_per_m2": 2.6, "asymmetry": 0.0, "isotope": "49Ti", "quadrupole_coupling_size_MHz": 15.5, "highest_NQR_line_MHz": 3.32}, "V": {"Vzz_1e21_V_per_m2": -0.91, "asymmetry": 0.0, "isotope": "51V", "quadrupole_coupling_size_MHz": 1.14, "highest_NQR_line_MHz": 0.244}, "In": {"Vzz_1e21_V_per_m2": -11.7, "asymmetry": 0.0, "Vzz_axis": "along c", "isotope": "115In", "quadrupole_coupling_size_MHz": 218, "highest_NQR_line_MHz": 36.4}}}, "ground_state": {"method": "r²SCAN", "program": "dft", "energy_above_hull_meV_per_atom": 54, "magnetic_order": "antiferromagnetic"}, "notes_on_the_results": {"notes": ["By Löwdin's projections, In's p orbital along the axis of Vzz holds 1.01 electrons, and the two across it 0.76 each on average. These counts move charge from anions to cations, so they compare only between sites with like neighbours, and to about 0.03 electron. In our tests such counts followed large changes of a gradient, but not always those of about 10%.", "At Ti and V, a coarser mesh of k-points may change the gradient by up to a quarter, or by 0.04 × 10²¹ V/m² where it is small."]}, "run_times": {"this_property": ["r²SCAN single point with electric field gradients, 2 runs (8 atoms, spin-polarised): 17 s (1,210 k-points) and 44 s (2,700 k-points) on 16 vCPUs (AMD EPYC).", "r²SCAN single point (8 atoms, 576 k-points, spin-polarised): 63 s on 4 vCPUs (AMD EPYC).", "Together these used 20 vCPU-minutes."]}}